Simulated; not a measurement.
{"step": "H2O* → OH* + H*", "covered_by": "O*, 18 in the cell, or 13.3 a nm²", "face": "Ru(10-15)", "about": "Part of a network of reactions for the thermal atomic layer deposition of Ru on itself. The slab was cut from the crystal at rev-vdW-DF2's lattice (a = 2.711, c = 4.276 Å), and is 7.2 Å thick, with its lowest 50% of atoms held. It has narrow (0001) terraces, between steps of both close-packed sorts. In rev-vdW-DF2's tests of this slab with Cl, CO and an adatom, a finer k-mesh than the energies' moved an energy of adsorption by up to 0.01 eV (0.6%), a wider cell (where the site was the same) by 0.01 eV (0.6%), and more held layers by 0.13 eV (7.0%), where the percentages are of those energies' mean size.", "method": "Plane-wave PAW DFT in our DFT code. rev-vdW-DF2 made the structures and vibrations, from starts that learned potentials proposed, and r²SCAN+rVV10, optB88-vdW and RPBE are single points on those structures. optB88-vdW is close kin to rev-vdW-DF2, so their agreement shows little. RPBE has no dispersion, so it binds large fragments too weakly, to the slab and to each other. A star marks what is adsorbed. Energies are electronic, with no zero-point energy unless they say so. PET-MAD ran with D3 dispersion. The slab is Ru80, with its lowest 40 atoms held, in a cell of 1.35 nm² by 22.5 Å, with a dipole correction. Its k-mesh is 2×2 shifted for structures and 3×3 for energies, which are extrapolated from a Gaussian smearing of 0.2 eV. Each energy had a search for lower electronic states. rev-vdW-DF2's also tested for a magnet, and the other methods have spin only where it found one. In a bond or a structure the slab's atoms are marked (s) and the layer's (l), and z is from the slab's highest atom under the layer alone. Atoms count as bonded within 1.22 times the sum of their covalent radii plus 0.1 Å, and hollows of different stacking aren't told apart. Wavenumbers are with the slab held still, so by the reduced mass the stretch of a bond to one of its atoms is too low, by up to about half where that atom is much the lighter. The layer is held still too, so the stretch of a heavy atom's bond to one of its light atoms can be several times too low. The layer's copies are spectators, and whatever the equation names is added to them. Every structure has that same count, which stay whole on the slab but are arranged anew, and its energy is taken against the layer alone, as its own search arranged it, which needn't be the lowest way. What is added can squeeze the spectators into the rest of a small cell, which can cost more than on a wide face at this coverage. Only a metal atom that is added, bare or in a complex, may bond to spectators, and not if one of its ligands is their like. Any other bond to one counts as another species, and so as another step. Whether such a layer would form, or last at a process's temperature, isn't tested here. Each reactant and product is at its lowest found, in a cell of its own with the whole layer.", "the_layer_alone_in_rev-vdW-DF2": {"copies_by_their_bonds": {"O to 3 Ru": 13, "O to 2 Ru": 5}}, "search": "The learned potential PET-MAD began 18 scans and 40 guesses with the bonds half made, tried tops in 64 further arrangements of the spectators, and refined the lowest. DFT tried 2 of its lowest paths, and a lower one may exist. Moves between sites, of the spectators too, are taken to be faster than the step.", "known_errors": ["Against 15 barriers of small molecules on Ru, Rh, Ir and NiAl, derived from measurements (three are those of functionals that match molecular beams, one of them RPBE), the mean absolute error was 0.41 eV (46% of the mean size) in rev-vdW-DF2, 0.50 (55%) in r²SCAN+rVV10, 0.35 (39%) in optB88-vdW and 0.16 (18%) in RPBE. On average rev-vdW-DF2 put the 7 from the gas 0.56 eV (77%) too low, the 5 splittings on the surface 0.29 eV (31%) too low and the 3 recombinations 0.28 eV (22%) too high. In rev-vdW-DF2, 29 differences between them of over 0.2 eV (0.87 on average) were 58% off, and 86% had the right sign. So rev-vdW-DF2 missed our pass mark (0.2 eV and 25%, with differences under 50% off and 85% right in sign). RPBE met it. Trends between faces are barely tested. No measured case had a halogen, a precursor or a large ligand, or was on Mo or a silicide.", "That check is of clean faces. Among spectators only two values were checked, water's binding among O on Ru and CO's barrier to burning among O on Rh (with 0.44 of a layer, against the measured 0.5), and the mean absolute error was 0.18 eV (20% of the mean size) in rev-vdW-DF2, 0.33 (37%) in r²SCAN+rVV10, 0.18 (21%) in optB88-vdW and 0.27 (30%) in RPBE. These are too few for a pass.", "A lower arrangement may exist. A fragment that is no step's reactant has seldom had such a start.", "Of 161 random states and tops on covered faces, a search twice as long from another seed found one lower by over 0.1 eV for 29 (18%), by 1.12 eV at most, and only a higher one for 25. It found one for 1 of the 2 that had none.", "In 14 random cases with no spin in the narrower cells, VASP's r²SCAN+rVV10 gave the saddles' heights over their two ends within 0.008 eV of this program's on average (1.0% of their mean size), and 0.04 eV at worst."], "outcome": "The top is a saddle that was converged on DFT's forces, with a negative curvature along its mode. DFT relaxations from its two sides gave the structures before and after it. Those could stop at 0.05 eV/Å, so either may be a shelf and no true minimum.", "top_above_the_reactants_eV": {"covered": {"rev-vdW-DF2": 1.92, "r²SCAN+rVV10": 2.29, "optB88-vdW": 1.91, "RPBE": 1.71, "range": "0.58 eV, 30% of their mean size (0.38 eV without RPBE)"}, "clean": {"rev-vdW-DF2": 0.5, "r²SCAN+rVV10": 0.54, "optB88-vdW": 0.55, "RPBE": 0.69}}, "top_above_the_free_molecule_eV": {"covered": {"rev-vdW-DF2": 1.32, "r²SCAN+rVV10": 1.4, "optB88-vdW": 1.3, "RPBE": 1.87, "range": "0.57 eV, 39% of their mean size (0.10 eV without RPBE)", "signs": "agree"}, "clean": {"rev-vdW-DF2": -0.34, "r²SCAN+rVV10": -0.46, "optB88-vdW": -0.28, "RPBE": 0.29}}, "top_above_the_products_eV": {"covered": {"rev-vdW-DF2": 0.84, "r²SCAN+rVV10": 1.12, "optB88-vdW": 0.82, "RPBE": 0.47, "range": "0.65 eV, 80% of their mean size (0.30 eV without RPBE)"}, "clean": {"rev-vdW-DF2": 1.33, "r²SCAN+rVV10": 1.45, "optB88-vdW": 1.39, "RPBE": 1.46}}, "reaction_energy_eV": {"covered": {"rev-vdW-DF2": 1.08, "r²SCAN+rVV10": 1.16, "optB88-vdW": 1.08, "RPBE": 1.24, "range": "0.16 eV, 14% of their mean size (0.08 eV without RPBE)", "signs": "agree"}, "clean": {"rev-vdW-DF2": -0.83, "r²SCAN+rVV10": -0.91, "optB88-vdW": -0.84, "RPBE": -0.77}}, "rise_of_the_top_from_the_clean_face_eV": {"rev-vdW-DF2": 1.66, "r²SCAN+rVV10": 1.86, "optB88-vdW": 1.59, "RPBE": 1.58, "range": "0.28 eV, 17% of their mean size (0.27 eV without RPBE)", "signs": "agree"}, "rates": {"about": "By transition-state theory, at kT/h over the highest in free energy of the top and the two sides, with no tunnelling, diffusion or count of equivalent paths. Where two fragments meet, a constant is per site, and is to be multiplied by both coverages. The adsorbate's atoms vibrate harmonically on a rigid slab, with imaginary modes and those under 50 cm⁻¹ raised to that, which understates the entropy of what is loosely bound. They leave out the layer's own vibrations and the entropy of its arrangements.", "°C": [200, 300, 400], "forward": {"rev-vdW-DF2_zero_point_change_to_the_top_eV": -0.23, "rev-vdW-DF2_prefactor_over_the_top_at_300_°C_per_s": "5.0e+12", "log10_rate_constant_per_s": {"rev-vdW-DF2": [-5.4, -2.1, 0.1], "r²SCAN+rVV10": [-9.2, -5.4, -2.6], "optB88-vdW": [-5.2, -2.0, 0.2], "RPBE": [-3.1, -0.3, 1.7], "range": [6.1, 5.1, 4.3], "range_without_RPBE": [4.0, 3.4, 2.8]}}, "backward": {"rev-vdW-DF2_zero_point_change_to_the_top_eV": -0.11, "rev-vdW-DF2_prefactor_over_the_top_at_300_°C_per_s": "1.3e+13", "log10_rate_constant_per_s": {"rev-vdW-DF2": [5.2, 6.7, 7.7], "r²SCAN+rVV10": [2.3, 4.2, 5.6], "optB88-vdW": [5.4, 6.9, 7.9], "RPBE": [9.2, 10.0, 10.5], "range": [6.9, 5.8, 4.9], "range_without_RPBE": [3.1, 2.7, 2.3]}}, "from_the_gas": {"about": "Of an ideal gas that is trapped at every collision, and then either leaves or takes this step, on 15 sites a nm². It assumes a free way to where the path begins, which may be a ready hole in the layer, so the real chance may be orders of magnitude lower.", "collisions_per_site_and_s_at_10_Pa": [19000.0, 17000.0, 16000.0], "log10_chance_per_collision_if_the_way_in_is_free": {"rev-vdW-DF2": [-15.9, -13.6, -11.9], "r²SCAN+rVV10": [-16.7, -14.2, -12.5], "optB88-vdW": [-15.7, -13.4, -11.8], "RPBE": [-21.7, -18.3, -16.0], "range": [6.0, 4.9, 4.2], "range_without_RPBE": [1.0, 0.8, 0.7]}}}, "in_rev-vdW-DF2": {"apart": {"H2O*": "O to 1 Ru", "H*": "H to 2 Ru", "OH*": "O to 2 Ru"}, "along_the_path": {"before": {"eV_against_the_top_on_the_structures_mesh": -1.48, "parting_O1–H2_Å": 0.98, "bonded": "O to 1 Ru"}, "top": {"eV_against_the_top_on_the_structures_mesh": 0.0, "parting_O1–H2_Å": 1.63, "bonded": "O to 1 Ru; H to 2 Ru"}, "after": {"eV_against_the_top_on_the_structures_mesh": -0.34, "parting_O1–H2_Å": 2.62, "bonded": "O to 1 Ru; H to 3 Ru"}}, "at_the_top": {"bonds_to_the_slab_Å": {"O1–Ru(s)": [2.06], "H2–Ru(s)": [1.93, 2.01]}, "own_bonds_Å": {"O1–H3": 0.98}, "bader_charge_e": -0.34, "bader_charges_e": {"O1": -0.96, "H2": 0.06, "H3": 0.56}, "work_function_eV": {"the_layer_alone": 6.83, "with_it": 6.83}, "wavenumbers_cm-1": "911i 170 264 370 452 605 756 831 3591", "to_the_nearest_spectators_Å": ["H3–O(l) 2.27", "H2–O(l) 2.51", "O1–O(l) 2.73"], "structure_Å": "O1 0.00 0.00 1.03; H2 -1.07 0.32 -0.16; H3 -0.36 -0.81 1.44; Ru(s) 1.55 -0.42 -0.25; Ru(s) -0.56 -0.76 -1.77; Ru(s) -2.85 0.34 -0.89; O(l) -0.73 -2.17 -0.34; O(l) -3.06 -1.04 0.53; O(l) 2.51 1.03 0.69"}}, "notes": ["In RPBE the reactant lies above the free molecule at this structure, so barriers and rates from that state mean little there."], "run_times": ["a search for a fragment's layers with the learned potential PET-MAD (112 atoms): 3,385 s on 16 vCPUs (AMD EPYC).", "anneals by molecular dynamics, and relaxations with a learned potential, and not DFT (98 atoms): 121 s on one shared H100.", "relaxations with a learned potential, and not DFT (98 atoms): 1 s on one shared H100.", "rev-vdW-DF2 relaxation of a slab in our DFT code, 5 runs (98 atoms): 94 to 135 s each on 16 vCPUs (AMD EPYC).", "rev-vdW-DF2 single point on a slab in our DFT code, with a search for lower electronic states, 3 runs (98 to 101 atoms): 33 to 624 s each on 16 vCPUs (AMD EPYC).", "a search for a fragment's poses with the learned potential PET-MAD (83 atoms): 184 s on 16 vCPUs (AMD EPYC).", "a search for a step's saddles with the learned potential PET-MAD, 2 runs (83 to 101 atoms): 1,003 to 1,775 s each on 16 vCPUs (AMD EPYC, Intel Xeon).", "a search for a fragment's poses among spectators with the learned potential PET-MAD (101 atoms): 323 s on 16 vCPUs (Intel Xeon).", "rev-vdW-DF2 search for a saddle and its ends in our DFT code, with the learned potential PET-MAD choosing the steps (101 atoms): 2,336 s on 16 vCPUs (Intel Xeon).", "r²SCAN+rVV10 single point on a slab in our DFT code, with a search for lower electronic states, 2 runs (98 to 101 atoms): 229 to 345 s each on 16 vCPUs (AMD EPYC).", "optB88-vdW single point on a slab in our DFT code, with a search for lower electronic states, 2 runs (98 to 101 atoms): 75 to 114 s each on 16 vCPUs (AMD EPYC).", "RPBE single point on a slab in our DFT code, with a search for lower electronic states, 2 runs (98 to 101 atoms): 62 to 91 s each on 16 vCPUs (AMD EPYC).", "rev-vdW-DF2 force constants of an adsorbate by finite differences in our DFT code (101 atoms): 587 s on 16 vCPUs (AMD EPYC)."]}